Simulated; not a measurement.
{"formula": "TaMoFe", "space_group": "P4/nmm", "property": "plasma frequency and Fermi velocity", "method": {"name": "r²SCAN", "program": "The DFT code and BoltzTraP2 26.3.1", "known_error": "In our tests on 28 metals, its plasma frequencies missed the measured ones by 13% in the median and were mostly too high, most of all in the magnets Fe and FeSn, at 1.7 and 2.6 times the measured."}, "notes": ["BoltzTraP2 interpolated the bands from 135 irreducible k-points. The sums over the Fermi surface are at 300 K, without spin–orbit coupling. The plasma frequency is Drude's, unscreened. All electrons are taken to have one mean free path λ, which isn't calculated. Correlations that make electrons heavier are left out.", "These are the figures of the magnetic order that is given, and can change much with that order.", "The remaining notes are on the crystal's structure and ground state.", "r²SCAN puts the magnetic metals Cr, Fe and Co too low in energy beside many of their compounds, so one that has been made can seem unstable, most of all where that element is among its competing phases.", "r²SCAN can give a metal moments that are too large, or that the real one lacks, and can choose the wrong order."], "values": {"plasma_frequency_eV": 4.09, "rms_fermi_velocity_1e5_m_per_s": 4.17, "resistivity_times_mean_free_path_1e-16_ohm_m2": 14.6, "lowest_plasma_frequency_eV": 2.2, "highest_plasma_frequency_eV": 4.76, "resistivity_times_mean_free_path_along_best_axis_1e-16_ohm_m2": 11.3, "resistivity_times_mean_free_path_along_worst_axis_1e-16_ohm_m2": 36.3}, "structure": {"origin_choice": 2, "cell": {"a": 3.136, "c": 9.17}, "sites": [["Ta", "2c", 0.25, 0.25, 0.2322], ["Mo", "2c", 0.25, 0.25, 0.583], ["Fe", "2c", 0.25, 0.25, 0.9266]], "relaxed_in": "r²SCAN", "starting_structure": "a calculated one from the Alexandria database"}, "ground_state": {"method": "r²SCAN", "program": "dft", "energy_above_hull_meV_per_atom": 56, "magnetic_order": "antiferromagnetic"}, "notes_on_the_results": {"notes": ["The plasma frequency is 4.76 eV in the ab plane and 2.20 along c, with a root mean square of 4.09. On their own k-mesh, these sums have 0.55 states per eV and atom at the Fermi level.", "The resistivity times λ is 11.3 × 10⁻¹⁶ Ω m² in the ab plane and 36.3 along c, with a harmonic mean of 14.6."]}, "run_times": {"this_property": ["r²SCAN single point with band energies, 3 runs (12 atoms, 484 k-points, spin-polarised): from 15 s (bands at 63 k-points) to 65 s (bands at 320 k-points) on 16 vCPUs (Intel Xeon), summing to 1.7 min.", "BoltzTraP2, band interpolation and Boltzmann transport, 2 runs (12 atoms, 18 bands): 10 s (135 irreducible k-points) and 11 s (63 irreducible k-points) on 4 vCPUs (AMD EPYC).", "Together these used 29 vCPU-minutes."]}}